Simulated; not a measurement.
{"formula": "Sr2InRuO6", "space_group": "Fm-3m", "property": "orbital make-up of the electronic states", "method": {"name": "r²SCAN, with Löwdin's projections of the states", "program": "our DFT code", "known_error": "In our tests on 61 crystals, our DFT code and VASP agreed within 0.05 eV on a centre and 1 point on a share nine times in ten, but another choice of orbitals often changes a share by 10 to 60% of itself, and typically moves a centre by 0.1 eV, or by 0.3 for an early metal's d and 0.7 for a metal's p."}, "notes": ["Our DFT code projects the states on free atoms' orbitals, made orthogonal by Löwdin's method, and our own script averages over energy, so counts and shares are approximate.", "A shell's centre is the mean energy of the middle 80% of its filled states, over all its element's atoms, and its marks are the means around their 10% and 90% points. Its count includes its share of the bonds, so a formally empty shell has one too.", "What a shell has below the lowest energy that is counted, as in the 2s bands of N, O and F, is left out, so its count can be short.", "Energies are from the valence-band top, and states are counted down to −12 eV, or −17 for In 5s. A shell may have gaps between its marks, so its centre is a mean and needn't be a level. Weight in a distant band can pull a mark far out, and the centre too.", "The shares of the highest filled and the lowest empty state are means over any states that are degenerate with them. Those within 0.3 eV can differ, since a flatter band nearby can outweigh that state.", "The rest of the states lies in shells that aren't named, such as most elements' outer s, or in no orbital, as between the atoms. Most metals' empty p shells aren't projected on, so their neighbours' counts and shares take in part of that weight.", "The empty d shell of Sr is projected on for the shares, and not for the counts.", "The d shell of Sr is wide enough to take in part of the neighbours' states, so its weight in the filled states can be too high.", "These states are calculated without spin–orbit coupling, which would split In 5p.", "The remaining notes are on the crystal's structure and ground state.", "r²SCAN can choose the wrong magnetic order, or give one to a crystal that really has none."], "caution": "The crystal's structure or ground state is in some doubt; see the notes after the results.", "structure": {"cell": {"a": 8.074}, "sites": [["Sr", "8c", 0.25, 0.25, 0.25], ["In", "4a", 0, 0, 0], ["Ru", "4b", 0.5, 0.5, 0.5], ["O", "24e", 0.2604, 0, 0]], "relaxed_in": "r²SCAN", "starting_structure": "a calculated one from the Alexandria database"}, "values": {"filled_shells": {"In 5s": {"electrons_per_atom": 0.4, "centre_eV": -6.72, "lower_mark_eV": -7.4, "upper_mark_eV": -4.2}, "In 5p": {"electrons_per_atom": 0.7, "centre_eV": -4.42, "lower_mark_eV": -6.2, "upper_mark_eV": -1.8}, "Ru 4d": {"electrons_per_atom": 5.5, "centre_eV": -4.42, "lower_mark_eV": -6.3, "upper_mark_eV": -0.4}, "O 2p": {"electrons_per_atom": 5.1, "centre_eV": -2.81, "lower_mark_eV": -5.7, "upper_mark_eV": -1.0}}, "shares_within_0.3_eV_of_the_valence_band_top_percent": {"O 2p": 56, "Ru 4d": 38, "Sr 4d": 3, "the rest": 2}, "shares_within_0.3_eV_of_the_conduction_band_bottom_percent": {"Ru 4d": 63, "O 2p": 28, "Sr 4d": 4, "In 5p": 1, "the rest": 3}, "shares_of_the_highest_filled_state_percent": {"O 2p": 58, "Ru 4d": 38, "Sr 4d": 2, "the rest": 2}, "shares_of_the_lowest_empty_state_percent": {"Ru 4d": 67, "O 2p": 23, "Sr 4d": 6, "the rest": 4}}, "ground_state": {"method": "r²SCAN", "program": "our DFT code", "energy_above_hull_meV_per_atom": 34, "magnetic_order": "antiferromagnetic"}, "notes_on_the_results": {"notes": ["The remaining notes are on the crystal's structure and ground state.", "The crystal lies 34 meV per atom above another structure of this formula, one from our own calculations in space group P2_1/c.", "Without a U, the gap in r²SCAN of a compound with moments on an open d shell can be several times too narrow.", "The ground state leaves out spin–orbit coupling, which is strong on Ru, and can change or remove the moments, and with them the order and any gap."]}, "run_times": {"this_property": ["Our DFT code, r²SCAN single point with density of states, 2 runs (20 atoms, 75 k-points, 700-point k-mesh for the density of states, spin-polarised): 60 to 76 s each on 16 vCPUs (Intel Xeon).", "Of these, the runs added for the analysis of the shells (methods run: r²SCAN) used 20 vCPU-minutes.", "Of these, the runs added for the analysis of the band edges (methods run: r²SCAN) used 16 vCPU-minutes.", "A calculation may also rest on runs that weren't added for it."]}}